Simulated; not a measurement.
{"formula": "Ca3Cu2Ni(PO4)4", "space_group": "P2_1", "property": "orbital make-up of the electronic states", "method": {"name": "r²SCAN+U (U = 3 eV on Cu and 2.4 eV on Ni), with Löwdin's projections of the states", "program": "our DFT code", "known_error": "In our tests on eleven compounds of Cr to Ni, VASP's U, which acts on other orbitals than our DFT code's, gave the d states 1 to 9 points more of the valence edge, in one made the lowest empty state another band's, and moved the d states' centre up by up to 0.4 eV and the anion's p down by up to 0.6 in the five where those were compared, while another choice of orbitals often changes a share by 10 to 60% of itself."}, "notes": ["Our DFT code projects the states on free atoms' orbitals, made orthogonal by Löwdin's method, and our own script averages over energy, so counts and shares are approximate.", "A shell's centre is the mean energy of the middle 80% of its filled states, over all its element's atoms, and its marks are the means around their 10% and 90% points. Its count includes its share of the bonds, so a formally empty shell has one too.", "What a shell has below the lowest energy that is counted, as in the 2s bands of N, O and F, is left out, so its count can be short.", "Energies are from the valence-band top, and states are counted down to −12 eV. A shell may have gaps between its marks, so its centre is a mean and needn't be a level. Weight in a distant band can pull a mark far out, and the centre too.", "The U lowers the filled states of the shell that it acts on and raises the empty ones, so these figures depend on its size.", "The shares of the highest filled and the lowest empty state are means over any states that are degenerate with them. Those within 0.3 eV can differ, since a flatter band nearby can outweigh that state.", "The rest of the states lies in shells that aren't named, such as most elements' outer s, or in no orbital, as between the atoms. Most metals' empty p shells aren't projected on, so their neighbours' counts and shares take in part of that weight.", "The empty d shell of Ca is projected on for the shares, and not for the counts.", "The d shell of Ca is wide enough to take in part of the neighbours' states, so its weight in the filled states can be too high.", "The remaining notes are on the crystal's structure and ground state.", "In our tests on ten oxides and oxychlorides of divalent Cu, the gap in r²SCAN with a U missed measured ones by 0.4 eV on average, and was from 1.0 too narrow to 0.4 too wide.", "r²SCAN+U can choose the wrong magnetic order, or give one to a crystal that really has none.", "Where Cu is beyond divalent, the gap and the moments can be false: r²SCAN with a U gave both to LaCuO₃, whose films are paramagnetic metals (Wang et al., arXiv:2504.07369, 2025)."], "caution": "The crystal's structure or ground state is in some doubt; see the notes after the results.", "structure": {"cell": {"a": 8.837, "b": 4.897, "c": 14.772, "beta": 94.29}, "sites": [["Ca", "2a", 0.2161, 0, 0.0169], ["Ca", "2a", 0.2542, 0.976, 0.7498], ["Ca", "2a", 0.2889, 0.9321, 0.4859], ["Cu", "2a", 0.0698, 0.4464, 0.3698], ["Cu", "2a", 0.2516, 0.9634, 0.252], ["Ni", "2a", 0.4177, 0.5113, 0.1273], ["P", "2a", 0.094, 0.4483, 0.1562], ["P", "2a", 0.1267, 0.463, 0.5896], ["P", "2a", 0.3731, 0.5047, 0.9064], ["P", "2a", 0.4048, 0.4804, 0.3452], ["O", "2a", -0.0019, 0.3742, 0.0711], ["O", "2a", 0.0051, 0.4193, 0.2408], ["O", "2a", 0.0384, 0.0484, 0.396], ["O", "2a", 0.143, 0.1539, 0.6092], ["O", "2a", 0.1669, 0.7362, 0.1493], ["O", "2a", 0.1604, 0.5092, 0.4886], ["O", "2a", 0.2365, 0.2539, 0.1649], ["O", "2a", 0.2444, 0.6339, 0.6433], ["O", "2a", 0.263, 0.3712, 0.837], ["O", "2a", 0.257, 0.6624, 0.3346], ["O", "2a", 0.3178, 0.4501, 0.0024], ["O", "2a", 0.3501, 0.1808, 0.3511], ["O", "2a", 0.3768, 0.8224, 0.8939], ["O", "2a", 0.4627, 0.8994, 0.0978], ["O", "2a", 0.4899, 0.5298, 0.2602], ["O", "2a", 0.4932, 0.5683, 0.4318]], "relaxed_in": "r²SCAN+U (U = 3 eV on Cu and 2.4 eV on Ni)", "starting_structure": "a calculated one from the Materials Project"}, "values": {"filled_shells": {"Cu 3d": {"electrons_per_atom": 9.2, "centre_eV": -3.38, "lower_mark_eV": -5.7, "upper_mark_eV": -1.5}, "Ni 3d": {"electrons_per_atom": 8.2, "centre_eV": -2.65, "lower_mark_eV": -5.2, "upper_mark_eV": -0.9}, "P 3p": {"electrons_per_atom": 1.0, "centre_eV": -5.15, "lower_mark_eV": -6.6, "upper_mark_eV": -2.5}, "O 2p": {"electrons_per_atom": 5.1, "centre_eV": -3.01, "lower_mark_eV": -6.5, "upper_mark_eV": -0.7}}, "shares_within_0.3_eV_of_the_valence_band_top_percent": {"O 2p": 83, "Cu 3d": 8, "Ni 3d": 6, "Ca 3d": 1, "the rest": 2}, "shares_within_0.3_eV_of_the_conduction_band_bottom_percent": {"Cu 3d": 69, "O 2p": 24, "P 3p": 1, "the rest": 6}, "shares_of_the_highest_filled_state_percent": {"O 2p": 78, "Cu 3d": 19, "Ca 3d": 1, "the rest": 2}, "shares_of_the_lowest_empty_state_percent": {"Cu 3d": 67, "O 2p": 25, "P 3p": 2, "the rest": 6}, "other_spins_edge_below_the_valence_band_top_eV": 0.03, "other_spins_edge_above_the_conduction_band_bottom_eV": 0.18, "top_and_bottom_have_opposite_spins": true}, "ground_state": {"method": "r²SCAN+U", "program": "our DFT code", "energy_above_hull_meV_per_atom": 0, "magnetic_order": "ferrimagnetic", "kind_of_order_is_decided_in_this_method": false}, "notes_on_the_results": {"notes": ["The remaining notes are on the crystal's structure and ground state.", "The magnetic order is undecided, since the lowest states are too close to rank with confidence.", "The gap depends on the order: in r²SCAN+U and on the same k-points, another state, with opposed spins and no net moment, has a gap that is 0.13 eV wider.", "The electrons with a U may settle in several states, and this is the lowest that a search found in this cell."]}, "run_times": {"this_property": ["Our DFT code, r²SCAN+U single point with density of states, 2 runs (52 atoms, 45 k-points, 336-point k-mesh for the density of states, spin-polarised): 14 to 15 min each on 16 vCPUs (AMD EPYC).", "Of these, the runs added for the analysis of the shells (methods run: r²SCAN+U) used 3.9 vCPU-hours.", "Of these, the runs added for the analysis of the band edges (methods run: r²SCAN+U) used 3.6 vCPU-hours.", "A calculation may also rest on runs that weren't added for it."]}}